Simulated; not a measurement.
{"formula": "LiBiZnF6", "space_group": "P-31c", "property": "effective masses", "method": {"name": "r²SCAN without spin–orbit coupling or phonons, as the bare bands' conductivity masses, averaged over each edge's carriers at 300 K", "program": "The DFT code and BoltzTraP2 26.3.1", "known_error": "Without spin–orbit coupling, masses in compounds of Tl, Pb, Bi, Po or At can be far off, and in our tests on two lead chalcogenides were about four times the measured ones or more."}, "notes": ["A carrier's mass is the harmonic mean over directions.", "The distance to the next band is the least at one k-point, among the states within 0.1 eV of the edge.", "Spin–orbit coupling on its heavy atoms can change the masses markedly.", "Coordinates of k are in the reciprocal axes of the conventional cell.", "The remaining notes are on the crystal's structure and ground state.", "Without spin–orbit coupling, the gap in r²SCAN of a compound of Pb, Bi or Po can be far wider than the real one, as it is in PbTe and Bi₂Te₃.", "With spin–orbit coupling a gap in r²SCAN is usually too narrow, so it needn't be nearer the real one than the gap without."], "values": {"electron_mass_mₑ": 0.76, "electron_masses_by_direction_mₑ": {"in the ab plane": 0.73, "along c": 0.84}, "electron_density_of_states_mass_mₑ": 0.75, "effective_density_of_conduction_states_at_300_K_per_cm3": 1.6e+19, "conduction_bottom_at": "Γ", "distance_to_the_next_conduction_band_eV": 0.84, "hole_mass_mₑ": 1.3, "hole_masses_by_direction_mₑ": {"in the ab plane": 1.6, "along c": 1.0}, "hole_density_of_states_mass_mₑ": 2.1, "effective_density_of_valence_states_at_300_K_per_cm3": 7.4e+19, "valence_top_at": "near k = (0.34, 0.33, 0.48)", "distance_to_the_next_valence_band_eV": 0.51}, "structure": {"cell": {"a": 5.184, "c": 9.937}, "sites": [["Li", "2c", "1/3", "2/3", 0.25], ["Bi", "2b", 0, 0, 0], ["Zn", "2d", "2/3", "1/3", 0.25], ["F", "12i", -0.0009, 0.3535, 0.6371]], "relaxed_in": "r²SCAN", "starting_structure": "a calculated one from the Alexandria database"}, "ground_state": {"method": "r²SCAN", "program": "dft", "energy_above_hull_meV_per_atom": 21, "magnetic_order": "none"}, "run_times": {"this_property": ["r²SCAN single point with band energies, 2 runs (18 atoms, 48 k-points): 9 s (bands at 1 k-point) and 21 s (bands at 40 k-points) on 4 vCPUs (Intel Xeon).", "r²SCAN single point with band energies, 4 runs (18 atoms, 48 k-points): from 9 s (bands at 82 k-points) to 22 s (bands at 320 k-points) on 16 vCPUs (Intel Xeon), summing to 67 s.", "BoltzTraP2, band interpolation and Boltzmann transport (18 atoms, 4 bands, 306 irreducible k-points): 8 s on 4 vCPUs (AMD EPYC).", "Together these used 20 vCPU-minutes."]}}